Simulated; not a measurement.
{"molecule": "Ti(CF3)4", "what": "The cross section and rate for the ionisation of tetrakis(trifluoromethyl)titanium by electrons, with its polarisability, in the gas", "formula": "C4F12Ti", "ligands": {"CF3": "trifluoromethyl"}, "about": "Each species is calculated as one molecule in vacuum, in its lowest form found. Molecules are chosen to fill series, and some have never been made.", "series": ["The ions of M(CF3)4, in the gas", "The ions of TiX4, in the gas", "The ions of Ti(CF3)₄₋ₙClₙ, in the gas", "The ions of Ti(CF3)₄₋ₙ(OMe)ₙ, in the gas"], "method": {"structure": "The lowest form found of the neutral, a singlet, from starts that the learned potential OrbMol-v2 proposed. It was relaxed in ωB97X-D3(BJ), in PySCF.", "cross_section": "The binary-encounter-Bethe (BEB) model of Kim and Rudd (Phys. Rev. A 50, 3954), a formula with no fitted constant, on the binding and kinetic energies of Hartree–Fock orbitals from PySCF 2.15.1. Those are in def2-TZVP. The level with the largest share (99%) of the orbital that ωB97X-D3(BJ)'s ion lacks is moved to ωB97M-V's vertical ionisation energy, as is any that lies above that, and the others keep Hartree–Fock's energies, which are often too deep. The rates depend strongly on those levels, so they're rougher than the peak. It's the total over all the ions that a collision gives, but leaves out excitation followed by autoionisation. Orbitals of like energies are listed together. Atoms beyond Ne have that basis uncontracted, and SBKJC core potentials, after Huo and Kim (Chem. Phys. Lett. 319, 576). Ionisation from those cores is left out.", "on_G₀W₀'s_levels": "The same sum, on ωB97X-D3(BJ)'s orbitals in that basis, with their binding energies from PySCF's G₀W₀ (density-fitted, by analytic continuation), and with no level moved. Each estimates a band of the photoelectron spectrum, without spin–orbit coupling, though beyond about 20 eV a real band often breaks up into satellites. Levels that DFT puts deeper than 40 eV only keep DFT's energies, and are marked so. A level's make-up is Löwdin's, in the free atoms' orbitals.", "dipole_and_polarisability": "ωB97M-V without its VV10 term, in PySCF, with all electrons in x2c-TZVPPall and diffuse functions. The polarisability is the electronic part alone, from the dipole in small static fields."}, "checks_against_measurements": ["On 1 measured peak cross section of a transition metal's compound, BEB on Hartree–Fock's levels is off by 0.30 Å² (2.0%), but that is too few to judge. BEB on G₀W₀'s levels is off by 9.7%.", "The rates, and the cross sections away from the peak, aren't checked.", "On 23 measured first photoelectron bands of transition metals' compounds (mostly closed shells), G₀W₀ is off by a mean of 0.25 eV (2.6%) and at most 0.7 eV, which passes the limit of 5% that was set beforehand. Their deeper levels aren't checked.", "On 16 measured polarisabilities (of hydrides, halides, three metallocenes and OsO4), ωB97M-V is off by a mean of 0.31 Å³ (3.6%), which passes the limit of 6% that was set beforehand, as do its trends. It had no case like this one, so this counts as unchecked."], "doubts": ["Some of these results are doubtful; see the notes after them."], "vertical_ionisation_energy_eV": {"ωB97M-V": 11.62, "PBE0-D3(BJ)": 11.23, "r²SCAN-D4": 10.68, "B2GP-PLYP-D3(BJ)": 11.9}, "Hartree–Fock_orbitals_[binding_eV,kinetic_eV,electrons]": [[13.9, 64.0, 2, "moved to the ionisation energy"], [14.1, 73.1, 6], [18.6, 93.3, 14], [19.0, 90.0, 10], [20.0, 84.9, 16], [22.6, 67.1, 6], [23.0, 75.6, 16], [23.1, 61.8, 2], [26.9, 79.7, 8], [45.2, 105.3, 16], [47.6, 92.2, 8], [55.1, 66.4, 6], [85.6, 37.6, 2], [313.2, 436.5, 8], [717.5, 1013.4, 24]], "BEB_cross_section_Å²": {"12 eV": 0.0213, "15 eV": 0.297, "20 eV": 1.31, "30 eV": 6.31, "50 eV": 13.1, "70 eV": 16.4, "100 eV": 18.3, "200 eV": 17.5, "500 eV": 11.9, "1000 eV": 7.71}, "its_peak": {"eV": 126, "Å²": 18.6}, "BEB_rate_coefficient_for_Maxwellian_electrons_m³_per_s": {"kT = 2 eV": {"value": 4.6e-17, "with_the_methods'_highest_and_lowest_ionisation_energies": [4.2e-17, 6.7e-17]}, "kT = 3 eV": {"value": 6.2e-16, "with_the_methods'_highest_and_lowest_ionisation_energies": [5.9e-16, 7.5e-16]}, "kT = 5 eV": {"value": 6.9e-15, "with_the_methods'_highest_and_lowest_ionisation_energies": [6.8e-15, 7.5e-15]}, "kT = 10 eV": {"value": 6.2e-14, "with_the_methods'_highest_and_lowest_ionisation_energies": [6.1e-14, 6.4e-14]}}, "on_G₀W₀'s_levels": {"G₀W₀_levels_[binding_eV,kinetic_eV,electrons,make-up]": [[12.1, 69.9, 2, "50% F 2p, 24% C 2p"], [12.1, 80.9, 6, "38% F 2p, 31% Ti 3d"], [15.8, 96.3, 8, "100% F 2p"], [16.4, 91.6, 16, "98% F 2p"], [17.3, 85.4, 16, "99% F 2p"], [19.5, 64.0, 6, "64% F 2p, 28% C 2p"], [20.1, 57.1, 2, "58% F 2p, 31% C 2p"], [20.5, 77.5, 16, "76% F 2p"], [23.7, 84.0, 8, "57% F 2p, 20% F 2s"], [38.5, 105.8, 16, "83% F 2s"], [40.0, 90.8, 8, "70% F 2s", "DFT's"], [47.0, 65.2, 6, "98% Ti 3p", "DFT's"], [72.3, 37.0, 2, "96% Ti 3s", "DFT's"], [286.5, 435.9, 8, "100% C 1s", "DFT's"], [675.6, 1012.8, 24, "100% F 1s", "DFT's"]], "BEB_cross_section_Å²": {"15 eV": 0.562, "20 eV": 2.88, "30 eV": 9.63, "50 eV": 17.4, "70 eV": 21.0, "100 eV": 22.8, "200 eV": 21.2, "500 eV": 14.2, "1000 eV": 9.1}, "its_peak": {"eV": 116, "Å²": 23.0}, "BEB_rate_coefficient_for_Maxwellian_electrons_m³_per_s": {"kT = 2 eV": 9e-17, "kT = 3 eV": 1.2e-15, "kT = 5 eV": 1.2e-14, "kT = 10 eV": 9.2e-14}, "agreement": "Its first level, at 12.06 eV, is 4% above ωB97M-V's vertical ionisation energy. Its peak is 24% above that on Hartree–Fock's levels, and its rate at kT = 3 eV is 90% above theirs."}, "in_ωB97M-V": {"dipole_moment_D": 0.08, "mean_polarisability_Å³": 16.0}, "atoms_in_ωB97X-D3(BJ)_Å": "Ti 0.000 0.000 0.000; F 2.841 -0.396 0.202; C 1.806 -1.029 -0.396; F 2.062 -1.085 -1.722; F 1.761 -2.295 0.076; F -1.172 2.423 -0.984; C -0.284 1.514 -1.450; F -0.766 1.016 -2.609; F 0.872 2.160 -1.719; F -1.454 -2.285 -1.022; C -1.639 -1.336 -0.079; F -1.806 -1.956 1.112; F -2.782 -0.674 -0.369; F -1.133 1.069 2.445; C 0.097 0.900 1.912; F 0.685 2.114 1.822; F 0.824 0.144 2.765", "notes_on_the_results": {"doubts": ["ωB97M-V probably spreads the hole over the fluorines too widely. For 112 smaller fluorides where r²SCAN is similarly low, its vertical ionisation energy was a median 0.31 eV (2%) below CCSD(T)'s, and mostly 0.1 to 0.5 eV.", "In the reference determinant of B2GP-PLYP-D3(BJ), Ti(CF3)4⁺ at the neutral's structure is a mixture of spins (⟨S²⟩ is 1.20, against 0.75 for a pure doublet), which makes B2GP-PLYP-D3(BJ) less sure."]}, "run_times": ["ωB97X-D3(BJ) relaxations of a neutral species, with its vibrations, and its single points in four functionals and with spin–orbit coupling, and its ions at that structure, its Hartree–Fock orbitals and its dipole in small fields, in PySCF (17 atoms): 2,740 s on 16 vCPUs (AMD EPYC).", "ωB97X-D3(BJ) single points of a neutral and its cation, with the neutral's Hartree–Fock orbitals and G0W0 levels, in PySCF (17 atoms): 732 s on 16 vCPUs (AMD EPYC)."]}